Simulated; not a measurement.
{"formula": "Ba2Ge2Bi", "space_group": "P4/mbm", "property": "optical response and colour of a metal", "method": {"name": "r²SCAN+rVV10", "program": "dft", "known_error": "In our tests on 21 metals, its reflectance near 633 nm missed the measured one by 4 percentage points in the median, but by 19 to 28 in copper, TiN and AuAl₂, and in an earlier test by 38 in VN."}, "notes": ["The spectrum is that of independent particles, without local fields or spin–orbit coupling. The free electrons' damping isn't calculated, but taken as 0.1 eV. The transitions between bands are smeared by 0.1 eV, and their lifetimes, which would smooth peaks and dips, are left out.", "A reflectance is a flat surface's at normal incidence, and the colour is that of its mirror reflection in daylight. They and ε are means over polarisations. The film is free-standing and has that mean ε, and the sunlight is AM1.5G. The sphere is far smaller than the wavelength, and a value for a range is a mean over photon energy.", "The lowest plasmon is taken as the first energy at which ε₁ rises through zero with an ε₂ under 2, or under 5 if that zero is sharp. The strongest peak of energy loss can lie far higher. Over 8 eV ε₁ often grazes zero, so the plasmon can be many eV wide, and another zero could have counted. Its energy hasn't been tested against measurement."], "values": {"unscreened_plasma_energy_of_free_electrons_eV": 2.91, "least_unscreened_plasma_energy_over_polarisations_eV": 2.79, "polarisation_of_plasmon_and_onset": "along c", "lowest_plasmon_eV": 11.54, "interband_onset_eV": null, "reflectance_percent": {"450 nm": 45, "550 nm": 52, "633 nm": 52, "650 nm": 52}, "permittivity_at_633_nm": {"ε1": -1.7, "ε2": 19}, "interband_ε2": {"0.5 eV": 29, "0.75 eV": 19, "1 eV": 23, "1.25 eV": 28, "1.5 eV": 26, "2 eV": 18, "3 eV": 8.8, "5 eV": 5.9}, "plasmonic_quality_−ε1/ε2_at_633_nm": 0.09, "colour_CIELAB": {"L*": 77, "a*": -4, "b*": 6, "C*": 7}, "sunlight_absorbed_by_an_opaque_piece_percent": 49, "daylight_through_a_10_nm_film_percent": 29, "width_of_hyperbolic_range_eV": 0.0, "absorption_of_a_small_sphere_in_water_um2_per_um3": {"400 to 700 nm": 18, "700 to 1350 nm": 5.8}, "mean_interband_ε2_from_800_to_2500_nm": 24}, "structure": {"cell": {"a": 8.032, "c": 4.94}, "sites": [["Ba", "4g", 0.1822, 0.6822, 0], ["Ge", "4h", 0.39, 0.89, 0.5], ["Bi", "2b", 0, 0, 0.5]], "relaxed_in": "r²SCAN+rVV10", "starting_structure": "a calculated one from the Alexandria database"}, "ground_state": {"method": "r²SCAN+rVV10", "program": "dft", "energy_above_hull_meV_per_atom": 114, "magnetic_order": "none"}, "notes_on_the_results": {"notes": ["The free electrons' plasma energy is 2.91 eV (2.8 across c and 3.1 along c). The plasmon is given for light polarised along c, where the crystal conducts best. That polarisation's ε₁ first rises through zero at 1.01 eV, but with an ε₂ of 5.1 that is too damped to count as a plasmon. The lowest zero that is sharp, or has little loss, is the plasmon at 11.54 eV.", "Up to 8 eV, the mean ε₂ of the transitions between bands has local peaks of 29 at 1.4 eV and 7.5 at 5.3 eV. For light polarised along c, the ε₂ of the transitions between bands is already over 1 at 0.3 eV, the lowest energy that is looked at, so no onset is given. A clear window, in which it stays under 1 just above the plasmon, is looked for only where the plasmon lies under 5 eV.", "At 633 nm, by axis, ε is −4.3 + 24i across c and 3.5 + 9.0i along c. Depending on the polarisation, it reflects 60% across c and 35% along c, a contrast of 25 points.", "The absorption of a small sphere of it in water has no strong, clear peak between 0.5 and 5 eV, but rises to 76 μm² per μm³ by 5 eV. The sphere's plasmon needs ε₁ near −3.5 and a small ε₂.", "From 1.45 eV to 5.40 eV, ε₁ is negative for one polarisation and positive for another, and that is the widest of several such stretches. But to count as hyperbolic it has to be larger in size than ε₂ in both, and no such range is 0.05 eV wide. Within that stretch it comes nearest at 2.44 eV, where ε is −10 + 12i across c and 5.1 + 4.2i along c."]}, "run_times": {"this_property": ["r²SCAN+rVV10 single point with independent-particle optics (10 atoms, 180 k-points, 45-point k-mesh for the optics, 170 bands, k·p interpolation between the k-points): 2.2 min on 4 vCPUs (Intel Xeon)."]}}